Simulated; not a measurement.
{"formula": "Si2(CN2)N2", "space_group": "Aea2", "property": "point defect", "of": {"defect": "Ti on C's site"}, "method": {"name": "DD-RSH-CAM supercell at one k-point, with the atoms relaxed from where r²SCAN left them after a search in PBEsol, and corrected for its size, with r²SCAN's changes of energy in a larger supercell of 168 atoms", "program": "Our DFT code for the hybrid's energies, with VASP 6.6.1 for the search and the defect's orbitals, our DFT code for the band gap and the permittivities, and pydefect 0.10.1 for the correction", "known_error": "Only four levels of V to Ni in semiconductors were checked, which were 0.5 eV from measured ones on average and up to 1.2; those tests had no larger supercell and no relaxation in the hybrid. This method failed a later check on 3d metals on a host atom's site, though it would have passed without the cases in Ge. It missed 4 of 13 measured levels, and we allowed at most a fifth. With each missed one put at a band edge, it was off by 27% of the gap on average, and a guess of mid-gap by 28%. That leaves out 32 more, which it hadn't settled or hadn't been run for. Of the 8 in hosts other than Ge it missed 1, and was off by 19%, against that guess's 23%. Those checks against measurement, and any on this hybrid's levels in the notes, took its energies from VASP, and weren't repeated with our DFT code's, which are used here."}, "notes": ["Charges from +2 to −4 were calculated, in a supercell of 84 atoms whose images lie 10.9 Å apart. There, at one mean-value k-point, away from Γ, VASP relaxed 32 defect structures with PBEsol, and then, with r²SCAN, the best at each charge that the defect held. A relaxation stops, often at its first step in the second functional, once it is predicted to gain under 4 meV more in the first or 8 meV in the second, and that gain is counted. One that runs out of steps may have up to 50 meV left. The size correction (after Kumagai and Oba) uses a static permittivity of 4.9 to 8.8 by axis.", "Where Ti has a partly filled d or f shell, its levels are less sure, since its starting structures and spins come from semilocal functionals, and a hybrid too can misplace such a shell.", "Each charge's spin was chosen at a k-point that splits degenerate levels, and in PBEsol unless another came close there, so a higher one may be the true one. An electron that might trap itself beside it wasn't sought. This Ti has no valence electron left to give once the defect's charge is 0, so at +2 the further holes are on the host's atoms. Only the nearest neighbours are listed, so longer bonds may be left out.", "The remaining notes are on the crystal's structure and ground state.", "The gap in r²SCAN is typically 20 to 30% too narrow, by our tests."], "structure": {"cell": {"a": 5.469, "b": 13.925, "c": 4.85}, "sites": [["Si", "8b", 0.0971, 0.2023, 0], ["C", "4a", 0, 0, 0.0489], ["N", "8b", 0.0286, 0.0856, 0.0551], ["N", "8b", 0.1257, 0.2281, 0.6543]], "relaxed_in": "r²SCAN", "starting_structure": "a calculated one from the Materials Project"}, "values": {"host_band_gap_eV": 7.48, "stable_charges": [2, 1, 0, -2, -3, -4], "transition_levels": [{"charges": "+2/+1", "above_valence_band_eV": 0.84, "below_conduction_band_eV": 6.65}, {"charges": "+1/0", "above_valence_band_eV": 2.54, "below_conduction_band_eV": 4.95}, {"charges": "0/-2", "above_valence_band_eV": 5.23, "below_conduction_band_eV": 2.26}, {"charges": "-2/-3", "above_valence_band_eV": 6.04, "below_conduction_band_eV": 1.45}, {"charges": "-3/-4", "above_valence_band_eV": 6.83, "below_conduction_band_eV": 0.65}], "capture_of_a_carrier": {"charge_before": 1, "captures": "electron", "zero_phonon_line_eV": 4.95, "relaxation_energy_eV": 1.27, "mean_phonon_energy_meV": 73, "huang_rhys_factor": null, "classical_barrier_to_nonradiative_capture_eV": 2.64, "emission_peak_if_radiative_eV": 3.67, "emission_width_at_300_K_eV": 0.76}}, "ground_state": {"method": "r²SCAN", "program": "our DFT code", "energy_above_hull_meV_per_atom": 85, "magnetic_order": "none"}, "notes_on_the_results": {"notes": ["VASP then relaxed the perfect cell and seven of the defect's structures in DD-RSH-CAM, on the same lattice. The perfect cell's atoms moved by up to 0.06 Å, which gained 0.37 eV, and the defect's structures were given the same moves beforehand. The valence-band top is the perfect cell's highest level, moved by r²SCAN's step from its k-point to the true top. The gap of 7.48 eV is DD-RSH-CAM's by our DFT code on r²SCAN's structure, plus the 0.04 eV by which relaxing widened it at the cell's k-point. DD-RSH-CAM's share of exact exchange falls from 100% at short range to 30% at long range, which is the inverse of the crystal's electronic permittivity, and is half way between at 0.4 Å. Our DFT code then relaxed each of VASP's DD-RSH-CAM supercells further, with its own PAW files, starting from VASP's spins, and sought no other spin. The hybrid's structures, energies and forces, the potentials for its size corrections and the perfect cell's moves, gain and levels are all our DFT code's. VASP's runs give only the shapes and heights of the defect's orbitals, which decide whether a state counts, and the atoms' shares of the spin.", "With r²SCAN, VASP also relaxed the states that are stable or nearly so in a larger supercell, of 168 atoms whose images lie 13.9 Å apart, and corrected them likewise. That changed their energies by −0.08 eV at +2, −0.21 eV at +1, −0.13 eV at 0, −0.12 eV at −1, −0.02 eV at −2, −0.06 eV at −3 and −0.03 eV at −4. DD-RSH-CAM wasn't run in that cell, and its energies at those charges are given the same changes. A still larger cell might move a level by up to as much again, either way.", "As the Fermi level rises through the gap, the defect's charge goes from +2 to +1, then 0, then −2, then −3, then −4. (+2/+1) lies 0.84 eV above the valence-band top and 6.65 eV below the conduction-band bottom. (+1/0) lies 2.54 eV above the valence-band top and 4.95 eV below the conduction-band bottom. (0/−2) lies 5.23 eV above the valence-band top and 2.26 eV below the conduction-band bottom. It takes more than one electron at once (negative U), and there the charge −1 lies 0.17 eV higher. (−2/−3) lies 6.04 eV above the valence-band top and 1.45 eV below the conduction-band bottom. (−3/−4) lies 6.83 eV above the valence-band top and 0.65 eV below the conduction-band bottom.", "Counting from the valence-band top, the study from r²SCAN's energies, in HSE06's gap of 5.8 eV, has (+2/+1) at 0.01 eV; (+1/0) at 1.64 eV; (0/−1) at 4.26 eV; (−1/−2) at 4.39 eV; (−2/−3) at 5.26 eV; (−3/−4) at 5.44 eV. That puts (+2/+1) 5.76 eV, (+1/0) 4.14 eV, (0/−1) 1.52 eV, (−1/−2) 1.39 eV, (−2/−3) 0.52 eV and (−3/−4) 0.33 eV below HSE06's conduction-band bottom. That study's figures are by VASP.", "At a charge of 0, it has 2 N at 1.70 to 1.75 Å, where C had 2 N at 1.19 Å, and lies 1.1 Å off the site. At a charge of +1, with one unpaired electron and 92% of the atoms' spin on two N and one Ti, it has 2 N at 1.66 to 1.85 Å, where C had 2 N at 1.19 Å, and lies 1.7 Å off the site. At a charge of −2, it has 2 N at 1.74 to 1.78 Å and 1 C at 2.07 Å, where C had 2 N at 1.19 Å, and lies 1.2 Å off the site. At a charge of +2, it has 2 N at 1.71 to 1.92 Å, where C had 2 N at 1.19 Å, and lies 1.9 Å off the site, and one N atom has moved 1.2 Å away from the defect's site, and two N have formed a bond of 1.56 Å. At a charge of −3, with one unpaired electron and 88% of the atoms' spin on one Ti, it has 2 N at 1.81 to 2.00 Å and 1 C at 2.10 Å, where C had 2 N at 1.19 Å, and lies 1.2 Å off the site, and one N atom has moved 1.2 Å away from the defect's site.", "At a charge of +1 the defect can capture an electron from the conduction-band bottom, which frees 4.95 eV. The atoms then move, and give 1.27 eV to phonons, so the emission peaks at 3.67 eV. Of that relaxation, 0.27 eV is the correction for the cell's size, mostly for the ions' polarisation beyond it. The motion and its forces are only those within the cell. By the forces that set off that motion, the phonons' mean energy is 73 meV, and so the Huang–Rhys factor is 17. That makes the band 0.72 eV wide at half its height in the cold, and 0.76 eV at 300 K. The two states' parabolas cross 2.6 eV up, which is the classical barrier to capture without light. Any error in DD-RSH-CAM's gap passes into these energies. Stiff modes rule the phonons' mean energy, and far softer ones may rule the atoms' motion, so that Huang–Rhys factor can't be trusted. This isn't the light of a transition within Ti's own d or f shells, which wasn't calculated. This hybrid's light wasn't checked against measurement.", "In the study in r²SCAN, the last hole at a charge of +2 is bound hardly more deeply, if at all, than one that traps itself in the perfect crystal, which gains 0.30 eV with its self-interaction avoided. So it may belong or pass to the host, and that charge may not be stable. In the study in r²SCAN, the last electron at a charge of −2, −3 and −4 is bound hardly more deeply, if at all, than one that traps itself in the perfect crystal, which gains 1.38 eV with its self-interaction avoided. So it may belong or pass to the host, and those charges may not be stable.", "The functionals r²SCAN, HSE06 and DD-RSH-CAM agree that this defect can turn positive (a donor level) or negative (an acceptor level), but not on its charges: in r²SCAN it is stable at a charge of +2, +1, 0, −1, −2, −3 and −4; in HSE06 at +1, 0, −2, −3 and −4; in DD-RSH-CAM at +2, +1, 0, −2, −3 and −4. A level counts here however deep it is, and needn't dope the crystal. Further charges may be stable in HSE06. Of the levels that can be compared, (+2/+1) differs most: r²SCAN and DD-RSH-CAM put it 0% and 11% of the way up their gaps, and differ by 11% of the gap. These results aren't independent: each hybrid starts from r²SCAN's structures and spins and tries no other charge, and r²SCAN takes HSE06's band edges. For r²SCAN this comparison takes VASP's results."]}, "run_times": {"this_property": ["Our DFT code, r²SCAN DFPT permittivity and Born charges with their ground state (14 atoms, 75 k-points, further k-points of its own for the field's response): 8 s on 16 vCPUs (AMD EPYC).", "Our DFT code, RPA@r²SCAN dielectric matrix at one q-point with its ground state (14 atoms, 6 k-points, 770 empty bands, 150 eV screening cutoff): 28 s on 16 vCPUs (AMD EPYC).", "Our DFT code, DD-RSH-CAM single point (14 atoms, 36 k-points): 24 s on 16 vCPUs (AMD EPYC).", "Our DFT code, DD-RSH-CAM's screened stand-in single point with band energies (14 atoms, 36 k-points, bands at 5 k-points): 42 s on 16 vCPUs (AMD EPYC).", "Our DFT code, r²SCAN single point (14 atoms, 75 k-points): 8 s on 4 vCPUs (AMD EPYC).", "Our DFT code, HSE06 single point with band energies (14 atoms, 36 k-points, bands at 5 k-points): 26 s on 16 vCPUs (AMD EPYC).", "Our DFT code, r²SCAN single point with band energies (14 atoms, 144 k-points, bands at 4 k-points): 12 s on 4 vCPUs (AMD EPYC).", "Our DFT code, r²SCAN DFPT Γ-point phonons, permittivity and Born charges with their ground state (14 atoms, 75 k-points, further k-points of its own for the field's response): 12 s on 16 vCPUs (AMD EPYC).", "pydefect, finite-size charge corrections, 53 runs: 2 to 4 s each on 4 vCPUs, summing to 2.2 min.", "Our DFT code, DD-RSH-CAM single point of a supercell, 2 runs (84 atoms, 1 k-point): 4.5 to 4.7 min each on 4 vCPUs (Intel Xeon).", "Our DFT code, DD-RSH-CAM further relaxation of a supercell's atoms, 9 runs (84 atoms, 1 k-point): from 8.0 min (4 steps) to 1.8 h (spin-polarised, 7 steps) on 4 vCPUs (Intel Xeon), summing to 6.8 h.", "Its runs, timed or not, include those on the perfect crystal, and the semilocal search for the defect's structures."]}}